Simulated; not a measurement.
{"material": "amorphous SiO₂/largely crystalline HfO₂ with an oxide layer of 75% Pr and 25% Gd", "family": "dipole layers between amorphous silica and largely crystalline hafnia", "design": {"dopant": "Pr", "codopant": "Gd", "share": 25}, "added_cations_1e14_per_cm2": {"Gd": 1.81, "Pr": 5.44}, "method": "Learned potentials made this structure. NEP89 quenched the two films, and PET-MAD relaxed them, and then, with every mass set to 25 u, melted the middle of the stack at 5000 K, held it at 3200 K for 4.5 ps, cooled it to 1400 K in 9 ps and then to 100 K, and relaxed it. r²SCAN in VASP at 420 eV (PAW, Γ point, dipole correction) then relaxed it for up to 12 steps, towards 0.12 eV/Å. Atoms tagged 0 stayed where the potentials put them, and those tagged 2 moved as one body. A threshold shift is the vacuum step of a blank, which is the same stack with a layer of HfO₂, less this stack's. The learned potential is poor for open 4f shells, so it melted Y in place of Gd, and only the DFT relaxation tells the two apart. There Gd is trivalent, with its 4f electrons held in the core, so their levels are left out of the gap. The learned potential is poor for open 4f shells, so it melted La in place of Pr, and only the DFT relaxation tells the two apart. There Pr is trivalent, with its 4f electrons held in the core, so their levels are left out of the gap. Our DFT code has no PAW file of Eu, Gd or Yb with 4f in the core, so VASP calculated these cells. The undoped ones are our DFT code's.", "check_against_measurements": "This method missed its check: for six elements, differences between mean shifts were 0.32 V off, where 0.25 was allowed and predicting no change gives 0.44. That supports a large change's direction, and not its size. The other quantities are unchecked. Measured with Gd alone, in other stacks: about −0.35 V from a cap of unknown dose, though +0.11 V without the gate's silicon overlayer (Caraveo-Frescas et al., Applied Physics Letters, 2012). No measured shift was compared for Pr.", "limits": "There is no silicon channel, gate metal or fixed charge, and the layer was put at the interface by hand. The potentials have no explicit long-range electrostatics. PET-MAD's energies favour large dipoles more than r²SCAN's do, so it probably exaggerates differences between layers. The slab's free faces can set its gap. The melt's height is fixed by an assumed volume for each oxide, which the added thickness mostly repeats.", "note": "This is one small glass. Its step scatters from glass to glass by 0.6 to 1.2 V, depending on the layer, so only the mean of many is a prediction. A state's shares are of its weight inside VASP's PAW spheres, and another division would give other shares.", "caution": "Some of these results are doubtful; see the notes after them.", "zero_of_the_shifts": "The blank only adds HfO₂ to HfO₂, which should shift nothing, yet its vacuum step lies 0.26 ± 0.05 V from that of the stack with no layer, for an unknown cause. So the zero of these shifts is unsure by about that much, and those from the blank were mostly more negative than the measured ones.", "threshold_shift_of_all_cells_V": {"mean": -0.551, "standard_error": 0.065, "cells": 128, "mean_from_the_stack_with_no_layer": -0.287}, "r2SCAN": {"vacuum_step_hafnia_less_silica_eV": -0.338, "slab_gap_eV": 4.144, "highest_filled_state_shares": {"O": 0.91, "Si": 0.0, "Hf": 0.06, "Pr": 0.01, "Gd": 0.01}, "lowest_empty_state_shares": {"O": 0.18, "Si": 0.0, "Hf": 0.72, "Pr": 0.1, "Gd": 0.0}, "threshold_shift_V": -1.284, "largest_force_left_eV_per_angstrom": 0.117, "dopants": {"Gd": {"effective_coordination_number": 4.8, "oxygen_bond_angstrom": 2.258, "share_of_its_oxygens_on_Si": 0.25, "share_of_its_oxygens_on_Hf": 0.38}, "Pr": {"effective_coordination_number": 5.62, "oxygen_bond_angstrom": 2.418, "share_of_its_oxygens_on_Si": 0.07, "share_of_its_oxygens_on_Hf": 0.82}}, "Si_O_Si_bridges": 46, "oxygens_on_one_Si": 4, "O_O_bonds": 0}, "structure_from_the_learned_potentials": {"cell_angstrom": [10.5, 10.5, 29.0], "elements": "O Si O Si O O O Si Si Si Si O O O O O O O Si O O O O O O O O Si Si O O O Si Si Si Si O O O O O Si O Si Si O O Si O O O Si Si Si O O Si O O O O O O O O O O Si Si O O Si O O O O Hf O Hf O Hf O O O O O O O Hf O O O O Hf O Hf Hf Hf Hf Hf O O O O O O O O Hf Hf O O O O O O O O Hf Hf O O Hf O Hf O O Hf O Hf O Hf O O Hf O Hf O Hf Hf O Hf O O O O Pr O O O Pr Gd O Gd O O Pr Pr O Pr O O Pr O", "tags": "11100011011101111000110011011101001011001111000111100000000100000100000112211211111112122112122122112222121111211122211212222222211211212212112211111111111111111111", "positions_angstrom": [[8.285, 1.583, 12.176], [3.13, 1.373, 11.927], [6.595, 2.273, 9.904], [8.991, 2.382, 6.227], [5.299, 9.043, 7.126], [9.316, 6.219, 5.141], [2.834, 0.236, 13.05], [9.433, 1.135, 11.146], [4.609, 7.704, 7.709], [1.252, 3.484, 11.1], [5.327, 2.505, 10.858], [4.742, 7.889, 9.326], [9.418, 9.768, 7.489], [7.873, 6.195, 16.108], [6.923, 5.44, 9.465], [3.957, 8.676, 11.772], [4.25, 5.269, 9.427], [3.86, 3.095, 8.015], [1.38, 1.75, 6.586], [6.755, 5.609, 5.134], [2.368, 2.828, 12.149], [6.428, 9.124, 11.214], [10.026, 8.776, 5.14], [5.055, 3.831, 5.875], [5.521, 4.043, 11.333], [8.853, 0.957, 9.648], [8.08, 2.36, 7.581], [5.208, 8.171, 10.882], [9.658, 5.673, 11.517], [8.517, 5.115, 12.534], [10.437, 7.407, 7.339], [4.848, 1.543, 12.118], [5.292, 5.45, 5.807], [2.692, 6.386, 6.158], [2.904, 1.213, 9.235], [8.342, 5.941, 8.767], [5.55, 6.607, 11.417], [9.44, 5.524, 9.879], [0.071, 2.704, 6.5], [8.96, 0.892, 5.523], [1.956, 3.976, 9.666], [2.755, 9.112, 12.759], [0.536, 4.793, 11.754], [10.487, 8.686, 11.276], [9.948, 10.167, 5.99], [8.339, 5.241, 7.326], [8.464, 3.611, 5.308], [7.567, 1.488, 8.852], [0.094, 2.303, 11.023], [9.784, 10.107, 11.693], [2.322, 0.64, 10.637], [4.161, 2.634, 6.492], [5.199, 0.071, 7.641], [8.218, 5.172, 5.707], [0.951, 0.298, 5.988], [2.693, 2.35, 5.821], [10.4, 7.28, 5.708], [2.547, 5.174, 7.251], [3.906, 0.121, 8.62], [9.823, 7.284, 11.803], [8.208, 7.57, 8.608], [5.4, 6.366, 7.174], [3.919, 6.022, 5.124], [6.625, 0.3, 8.349], [1.715, 1.569, 8.15], [10.474, 8.646, 9.658], [4.995, 1.237, 6.515], [9.597, 8.398, 8.339], [3.162, 4.442, 8.579], [3.12, 7.67, 7.052], [1.366, 6.71, 5.306], [5.597, 5.361, 10.36], [4.506, 0.923, 18.448], [1.806, 9.834, 23.872], [1.807, 6.336, 23.876], [5.497, 6.456, 20.222], [9.432, 4.441, 19.766], [1.804, 2.834, 23.872], [6.952, 7.02, 17.796], [5.565, 4.997, 17.769], [6.348, 1.124, 19.351], [5.113, 7.996, 17.746], [0.047, 6.266, 20.23], [7.993, 8.099, 13.958], [2.806, 8.365, 14.163], [4.211, 4.586, 21.862], [7.78, 7.902, 19.335], [9.46, 4.592, 21.861], [2.956, 8.085, 23.448], [2.701, 9.257, 19.334], [1.165, 0.959, 18.363], [9.464, 8.084, 21.863], [8.103, 0.124, 18.948], [2.953, 1.085, 23.445], [6.732, 1.087, 22.059], [8.367, 0.22, 16.753], [0.37, 9.834, 22.343], [5.621, 6.336, 22.347], [4.341, 8.181, 19.654], [9.617, 8.044, 19.763], [9.457, 1.091, 21.86], [1.486, 4.586, 22.058], [9.497, 9.838, 23.811], [9.495, 2.839, 23.812], [0.204, 7.698, 18.051], [9.499, 6.336, 23.818], [9.446, 1.839, 17.469], [5.562, 9.859, 20.221], [1.506, 9.479, 17.712], [1.599, 6.053, 18.074], [6.736, 4.588, 22.056], [8.001, 0.984, 14.928], [2.375, 7.658, 16.891], [6.59, 1.458, 17.26], [4.207, 1.086, 21.862], [7.058, 6.336, 23.875], [4.248, 9.837, 23.82], [8.065, 5.398, 18.704], [4.638, 0.861, 16.458], [8.202, 1.087, 23.444], [10.495, 9.837, 20.147], [4.248, 6.334, 23.816], [8.207, 8.085, 23.446], [1.491, 8.086, 22.056], [2.953, 4.584, 23.446], [7.054, 2.838, 23.873], [6.738, 8.085, 22.058], [5.617, 2.837, 22.346], [7.057, 9.835, 23.873], [9.755, 1.232, 19.454], [5.284, 9.87, 15.219], [5.619, 9.835, 22.347], [2.113, 5.022, 16.434], [8.234, 2.727, 19.605], [0.368, 2.836, 22.343], [10.272, 9.849, 16.466], [8.205, 4.587, 23.446], [1.482, 1.085, 22.056], [4.562, 4.728, 19.53], [0.37, 6.337, 22.346], [5.421, 2.843, 20.173], [3.994, 8.305, 15.782], [4.213, 8.092, 21.865], [4.244, 2.836, 23.815], [7.831, 8.726, 16.787], [3.01, 3.717, 18.799], [7.884, 3.786, 16.966], [6.664, 4.073, 14.75], [3.141, 6.358, 19.303], [3.637, 2.389, 15.81], [2.842, 1.635, 19.835], [6.894, 6.208, 13.987], [3.907, 2.266, 10.095], [8.361, 3.067, 13.779], [1.42, 8.695, 11.961], [0.331, 2.816, 20.26], [6.981, 10.052, 13.302], [4.3, 4.573, 15.85], [3.026, 10.114, 16.547], [9.573, 7.776, 15.587], [9.678, 3.57, 15.355], [0.112, 4.544, 18.117], [0.996, 2.881, 16.615], [5.021, 6.715, 15.026]]}, "structure_after_r2SCAN": {"cell_angstrom": [10.5, 10.5, 29.0], "elements": "O Si O Si O O O Si Si Si Si O O O O O O O Si O O O O O O O O Si Si O O O Si Si Si Si O O O O O Si O Si Si O O Si O O O Si Si Si O O Si O O O O O O O O O O Si Si O O Si O O O O Hf O Hf O Hf O O O O O O O Hf O O O O Hf O Hf Hf Hf Hf Hf O O O O O O O O Hf Hf O O O O O O O O Hf Hf O O Hf O Hf O O Hf O Hf O Hf O O Hf O Hf O Hf Hf O Hf O O O O Pr O O O Pr Gd O Gd O O Pr Pr O Pr O O Pr O", "tags": "11100011011101111000110011011101001011001111000111100000000100000100000112211211111112122112122122112222121111211122211212222222211211212212112211111111111111111111", "positions_angstrom": [[8.249, 1.648, 12.044], [3.138, 1.434, 11.893], [6.594, 2.301, 9.864], [8.991, 2.382, 6.227], [5.299, 9.043, 7.126], [9.316, 6.219, 5.141], [2.809, 0.326, 13.025], [9.453, 1.197, 11.089], [4.609, 7.704, 7.709], [1.254, 3.544, 11.074], [5.345, 2.535, 10.843], [4.74, 7.899, 9.311], [9.418, 9.768, 7.489], [8.142, 6.554, 15.962], [6.938, 5.45, 9.479], [3.978, 8.817, 11.68], [4.264, 5.264, 9.412], [3.86, 3.095, 8.015], [1.38, 1.75, 6.586], [6.755, 5.609, 5.134], [2.369, 2.886, 12.1], [6.487, 9.133, 11.164], [10.026, 8.776, 5.14], [5.055, 3.831, 5.875], [5.53, 4.067, 11.327], [8.89, 0.978, 9.59], [8.08, 2.36, 7.581], [5.233, 8.223, 10.856], [9.714, 5.75, 11.429], [8.52, 5.229, 12.371], [10.437, 7.407, 7.339], [4.862, 1.585, 12.107], [5.292, 5.45, 5.807], [2.692, 6.386, 6.158], [2.908, 1.222, 9.227], [8.342, 5.941, 8.767], [5.523, 6.652, 11.392], [9.512, 5.538, 9.798], [0.071, 2.704, 6.5], [8.96, 0.892, 5.523], [1.952, 3.992, 9.633], [2.806, 9.202, 12.724], [0.582, 4.875, 11.722], [10.542, 8.762, 11.244], [9.948, 10.167, 5.99], [8.339, 5.241, 7.326], [8.464, 3.611, 5.308], [7.569, 1.488, 8.844], [0.08, 2.392, 10.997], [9.865, 10.2, 11.643], [2.3, 0.684, 10.624], [4.161, 2.634, 6.492], [5.199, 0.071, 7.641], [8.218, 5.172, 5.707], [0.951, 0.298, 5.988], [2.693, 2.35, 5.821], [10.4, 7.28, 5.708], [2.547, 5.174, 7.251], [3.906, 0.121, 8.62], [9.878, 7.346, 11.703], [8.208, 7.57, 8.608], [5.4, 6.366, 7.174], [3.919, 6.022, 5.124], [6.625, 0.3, 8.349], [1.715, 1.569, 8.15], [10.511, 8.7, 9.621], [4.995, 1.237, 6.515], [9.597, 8.398, 8.339], [3.162, 4.442, 8.579], [3.12, 7.67, 7.052], [1.366, 6.71, 5.306], [5.599, 5.39, 10.363], [4.742, 1.39, 18.192], [2.096, 10.307, 23.575], [2.097, 6.809, 23.579], [5.804, 6.935, 19.931], [9.738, 4.909, 19.506], [2.094, 3.306, 23.576], [7.198, 7.403, 17.645], [5.89, 5.448, 17.609], [6.574, 1.562, 19.088], [5.374, 8.429, 17.54], [0.37, 6.719, 19.948], [8.251, 8.39, 13.779], [2.955, 8.485, 14.128], [4.501, 5.059, 21.566], [8.059, 8.37, 19.103], [9.751, 5.064, 21.565], [3.247, 8.558, 23.151], [2.977, 9.792, 19.136], [1.458, 1.458, 18.069], [9.754, 8.557, 21.566], [8.356, 0.606, 18.727], [3.243, 1.557, 23.148], [7.022, 1.56, 21.762], [8.611, 0.595, 16.571], [0.661, 10.307, 22.046], [5.912, 6.808, 22.05], [4.568, 8.65, 19.413], [9.889, 8.494, 19.494], [9.748, 1.563, 21.563], [1.776, 5.059, 21.761], [9.787, 10.311, 23.514], [9.785, 3.311, 23.516], [0.444, 8.102, 17.794], [9.789, 6.809, 23.521], [9.701, 2.246, 17.198], [5.827, 10.307, 19.944], [1.753, 9.933, 17.528], [1.87, 6.478, 17.874], [7.026, 5.06, 21.76], [8.185, 1.21, 14.73], [2.666, 8.103, 16.834], [6.829, 1.867, 17.01], [4.497, 1.558, 21.566], [7.348, 6.808, 23.579], [4.538, 10.31, 23.523], [8.356, 5.869, 18.526], [4.848, 1.261, 16.215], [8.493, 1.559, 23.147], [10.78, 10.292, 19.806], [4.538, 6.806, 23.519], [8.497, 8.558, 23.15], [1.781, 8.558, 21.76], [3.244, 5.056, 23.15], [7.345, 3.311, 23.577], [7.028, 8.557, 21.762], [5.908, 3.31, 22.049], [7.347, 10.307, 23.576], [10.036, 1.707, 19.162], [5.465, 10.22, 14.986], [5.909, 10.308, 22.05], [2.356, 5.497, 16.21], [8.553, 3.223, 19.301], [0.658, 3.309, 22.046], [10.519, 10.261, 16.305], [8.495, 5.059, 23.149], [1.772, 1.558, 21.759], [4.828, 5.208, 19.331], [0.66, 6.81, 22.05], [5.692, 3.307, 19.902], [4.242, 8.661, 15.668], [4.503, 8.564, 21.568], [4.535, 3.308, 23.518], [8.059, 9.127, 16.592], [3.322, 4.225, 18.476], [8.168, 4.183, 16.822], [6.828, 4.345, 14.73], [3.41, 6.811, 19.128], [3.817, 2.766, 15.585], [3.095, 2.133, 19.564], [7.134, 6.499, 13.901], [3.915, 2.271, 10.093], [8.428, 3.241, 13.65], [1.449, 8.74, 11.981], [0.638, 3.272, 19.978], [7.092, 10.24, 13.2], [4.558, 4.939, 15.81], [3.276, 10.504, 16.343], [9.813, 8.167, 15.466], [9.869, 3.878, 15.074], [0.349, 4.982, 17.824], [1.237, 3.344, 16.349], [5.272, 7.066, 14.945]]}, "notes_on_the_results": {"known_limit": "Where our DFT code holds a lanthanide's 4f shell in the core, it uses pslibrary's PAW files with an added f projector. That projector was set by agreement with VASP, so a repeat in VASP isn't wholly independent. "}, "run_times": ["melt and quench of 2 cells with the learned potential PET-MAD, 64 runs (164 atoms): 1,934 to 5,823 s each on 4 vCPUs (AMD EPYC, Intel Xeon).", "r²SCAN relaxation in VASP, 128 runs (164 atoms): 898 to 4,539 s each on 16 vCPUs (AMD EPYC, Intel Xeon).", "HSE06 single point in VASP, 4 runs (164 atoms): 1,324 to 2,390 s each on 16 vCPUs (AMD EPYC, Intel Xeon)."]}